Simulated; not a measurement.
{"formula": "Cu2HfS3", "space_group": "P2_1/m", "property": "spin–orbit splittings at the band edges", "method": {"name": "r²SCAN with spin–orbit coupling", "program": "dft", "known_error": "In our tests on 11 semiconductors with no atom heavier than tellurium, r²SCAN's split-off energies were typically 5% under the measured ones (in Carrier and Wei, arXiv:cond-mat/0403409), while its gaps are usually too narrow, and its spin splittings have had only one test against measurement (Sakano et al., arXiv:1205.3005)."}, "notes": ["The bands, and so the gap, were made self-consistent with spin–orbit coupling, with no atom moved.", "The crystal has an inversion, which with time reversal keeps every level twofold, so no band's spins are split.", "Coordinates of k are in the reciprocal axes of the conventional cell.", "The remaining notes are on the crystal's structure and ground state.", "r²SCAN+rVV10 puts Cu's and Ag's filled d levels too high, so such a compound's gap is typically 0.6 to 1.1 eV too narrow, and can close."], "values": {"r²SCAN_gap_without_the_coupling_eV": 0.83, "r²SCAN_gap_with_the_coupling_eV": 0.82, "valence_top_at": "zone-boundary point k = (0.5, 0, 0)", "conduction_bottom_at": "near k = (0.14, 0, −0.42)", "valence_spin_splitting_meV": 0, "valence_spin_splitting_coefficient_α_eV_Å": 0, "conduction_spin_splitting_meV": 0, "conduction_spin_splitting_coefficient_α_eV_Å": 0}, "structure": {"cell": {"a": 6.65, "b": 3.616, "c": 9.596, "beta": 98.03}, "sites": [["Cu", "2e", 0.0789, 0.25, 0.4152], ["Cu", "2e", 0.5926, 0.25, 0.08], ["Hf", "2e", 0.2455, 0.25, 0.7043], ["S", "2e", 0.575, 0.25, 0.8349], ["S", "2e", 0.727, 0.25, 0.4915], ["S", "2e", 0.9363, 0.25, 0.1788]], "relaxed_in": "r²SCAN+rVV10", "starting_structure": "a calculated one from the Alexandria database"}, "ground_state": {"method": "r²SCAN+rVV10", "program": "dft", "energy_above_hull_meV_per_atom": 93, "magnetic_order": "none"}, "notes_on_the_results": {"notes": ["Without the coupling, neither edge is a threefold level that lies clear of the other bands, so no split-off energy is given.", "The remaining notes are on the crystal's structure and ground state.", "Another structure of this formula, one built by analogy with a form of Tl₂ZrS₃, in space group P2_1/m too but with its atoms arranged differently, lies 91 meV per atom below the crystal."]}, "run_times": {"this_property": ["r²SCAN single point, 2 runs (12 atoms): 11 s (48 k-points) and 22 s (168 k-points) on 4 vCPUs (AMD EPYC).", "r²SCAN single point with band energies (12 atoms, 100 k-points, bands at 182 k-points): 12 s on 16 vCPUs (AMD EPYC).", "r²SCAN single point with band energies (12 atoms, 100 k-points, bands at 17 k-points): 14 s on 4 vCPUs (AMD EPYC).", "r²SCAN+SOC single point with band energies (12 atoms, 72 k-points, with a search for the band edges over many further k-points): 16 s on 16 vCPUs (AMD EPYC).", "Together these used 11 vCPU-minutes."]}}